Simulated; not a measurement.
{"formula": "Li7Sn2", "space_group": "Cmmm", "property": "surface energy and work function", "of": {"face": "(1 0 0)", "termination": "2 Li, with Li3Sn at 0.27 Å beneath it as cut"}, "method": {"name": "r²SCAN on a slab", "program": "dft", "known_error": "In our r²SCAN tests, work functions were 0.2 eV too low on average and up to 0.7 (37 faces of 16 crystals), and five elements' mean surface energies within 21% of measurement; compounds' are untested."}, "notes": ["The surface stress is rough: in our test on one face of a metal, it went from 0.8 to 1.9 N/m with the mesh and the thickness.", "The cut breaks 30.7 Li–Li (2.68 to 3.36 Å) and 21.5 Li–Sn (2.83 to 3.31 Å) bonds per nm², for the two new faces together.", "The slab is bare and stoichiometric. A learned potential (PET-OMat) chose its cut and starting positions, from which r²SCAN relaxed it. A reconstruction may have been missed, and no other thickness was tried.", "The values leave out spin–orbit coupling."], "values": {"surface_energy_J_per_m2": 0.55, "work_function_eV": 2.64, "tensile_surface_stress_averaged_over_directions_N_per_m": 0.3, "outer_atoms_move_out_from_slab_middle_A": {"Li": -0.05}}, "structure": {"cell": {"a": 9.786, "b": 13.825, "c": 4.713}, "sites": [["Li", "2a", 0, 0, 0], ["Li", "2c", 0.5, 0, 0.5], ["Li", "4g", 0.3443, 0, 0], ["Li", "4j", 0, 0.1737, 0.5], ["Li", "8p", 0.186, 0.1582, 0], ["Li", "8q", 0.1576, 0.3399, 0.5], ["Sn", "4h", 0.1617, 0, 0.5], ["Sn", "4i", 0, 0.3186, 0]], "relaxed_in": "r²SCAN", "starting_structure": "a measured one from the Crystallography Open Database", "slab": {"atoms": 54, "thickness_A": 14.7, "surface_cell": {"a": 4.71, "b": 13.82, "gamma": 90.0}}}, "ground_state": {"method": "r²SCAN", "program": "dft", "energy_above_hull_meV_per_atom": 3, "magnetic_order": "none"}, "run_times": {"this_property": ["The learned potential PET-OMat, first guess at the structure, which DFT may not use (18 atoms): 9 s on 4 vCPUs (AMD EPYC).", "The learned potential PET-OMat, screening and relaxations of candidate slabs, 4 runs: from 1.7 min (at most 112 atoms, 1 face) to 8.0 min (at most 112 atoms, 13 faces) on 16 vCPUs (AMD EPYC), summing to 19 min.", "r²SCAN relaxation in a fixed cell, 5 runs (cell with vacuum): from 29 s (36 atoms, 32 k-points, 5 steps) to 97 s (72 atoms, 20 k-points, 9 steps) on 16 vCPUs (AMD EPYC), summing to 4.7 min.", "r²SCAN single point, 9 runs: from 21 s (18 atoms, 756 k-points) to 64 s (72 atoms, 42 k-points, cell with vacuum) on 16 vCPUs (AMD EPYC), summing to 5.7 min.", "Together these used 7.8 vCPU-hours.", "These runs were for 5 cuts of its faces together."]}}